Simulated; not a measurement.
{"formula": "YAgPuS4", "space_group": "Imma", "property": "refractive index and optical absorption", "method": {"name": "r²SCAN+rVV10 by independent particles, moved to HSE06's gap, without excitons, local fields, phonons or spin–orbit coupling", "program": "dft", "known_error": "We have no test on magnets, and in our tests on 54 other crystals with direct gaps over 1.2 eV, it missed the refractive index measured below the gap by 3% on average."}, "notes": ["Spin–orbit coupling, which is left out, splits a partly filled f shell, and may change the gap and this spectrum markedly.", "The onsets share the error of HSE06's gap. We have no test on such magnets, and in our tests on four magnetic dioxides of actinides HSE06 missed the measured gap by 0.3 eV on average.", "The remaining notes are on the crystal's structure and ground state.", "A partly filled 5f shell has several states in r²SCAN, and a calculation can end in one that is up to 0.1 eV per atom above the lowest, with another gap and another ranking of the magnetic orders.", "r²SCAN puts the filled 5f levels of plutonium too high and the empty ones too low, so the real gap may be much wider than r²SCAN's.", "r²SCAN+rVV10 can choose the wrong magnetic order, or give one to a crystal that really has none."], "caution": "Some of these results are doubtful; see the notes after them.", "values": {"refractive_index_at_long_wavelengths": 2.6, "electronic_permittivity": 6.76, "refractive_index_at_589_nm": 3.27, "refractive_index_at_589_nm_by_polarisation": {"along a": 2.86, "along b": 3.8, "along c": 3.09}, "birefringence_at_long_wavelengths": 0.178, "birefringence_at_589_nm": 0.945, "abbe_number": null, "onset_of_direct_absorption_at_1_per_μm_eV": 1.66, "onset_above_band_gap_eV": 0.19, "onset_of_direct_absorption_at_10_per_μm_eV": 2.16, "direct_absorption_at_589_nm_per_μm": 6.9, "efficiency_of_an_ideal_solar_cell_0.5_μm_thick_by_direct_absorption_percent": 24.6}, "structure": {"cell": {"a": 7.784, "b": 8.076, "c": 11.14}, "sites": [["Ag", "4e", 0, 0.25, 0.6332], ["Y", "4c", 0.25, 0.25, 0.25], ["Pu", "4a", 0, 0, 0], ["S", "8h", 0, 0.0157, 0.2404], ["S", "8i", 0.2319, 0.25, 0.0054]], "relaxed_in": "r²SCAN+rVV10", "starting_structure": "a calculated one from the Alexandria database"}, "ground_state": {"method": "r²SCAN+rVV10", "program": "dft", "energy_above_hull_meV_per_atom": 50, "magnetic_order": "antiferromagnetic"}, "notes_on_the_results": {"notes": ["Every transition is moved up by 0.95 eV, which makes the least direct gap 1.57 eV, as in HSE06. The band gap in HSE06 is 1.47 eV, and without phonons nothing is absorbed between the two.", "The transition across r²SCAN+rVV10's least direct gap is forbidden or nearly so: its Kane energy 2|p|²/m is under 0.01 eV. The first transition at that point whose mean Kane energy is 1 eV or more lies 2.12 eV higher.", "Some polarisation reaches 1 per μm at 1.63 eV, and at 2.05 eV all of them do, a spread of 0.42 eV. By axis, it is first reached at 1.69 eV along a, 1.76 eV along b and 1.63 eV along c.", "Up to 9 eV, the mean ε₂, smoothed by 0.1 eV, has peaks of 4.2 at 2.5 eV, 6.5 at 4.2 eV and 6.6 at 8.4 eV.", "Light of 589 nm lies above the direct gap, so the index there is the real part of a complex one, which we haven't tested and which can change fast with the wavelength. The mean index doesn't rise from 656 nm to 486, where it is 2.96 and 2.76, so it has no Abbe number.", "Sunlight (AM1.5G) offers 29.9 mA/cm² above the band gap of 1.47 eV, of which a film 500 nm thick on a mirror, with no reflection at its front, absorbs 22.9 by direct transitions. With only the radiative loss of a perfect absorber with that gap, a film's efficiency would be 24.6%. That is as uncertain as the absorption near the edge.", "The shift exceeds the gap that it corrects, so the strength of the absorption near the edge is uncertain. Where that absorption is strong, the index is uncertain too, even at long wavelengths. In a magnet one shift for all transitions is crude, and those within an ion's own shell, which colour many such crystals, are missing. With Pu, spin–orbit coupling could lower the edge by anything from almost nothing to about 1.2 eV, and no value from this spectrum is corrected for that. If p, d or f levels of Pu form a band edge, spin–orbit coupling mixes them, which can brighten a weak or forbidden transition, though not one that parity forbids, and can shrink the spread between polarisations. r²SCAN+rVV10 misplaces the f levels of Pu, so the transitions from or to them are unreliable.", "The order of its spins splits polarisations that the given structure makes alike, so the spread of the onsets is unsure, and the birefringence may owe something to that order.", "The remaining notes are on the crystal's structure and ground state.", "The ground state's moments on plutonium are the spins alone, without the orbital moments that spin–orbit coupling brings. The real moments on plutonium, and their order, may be quite different, or they may vanish.", "The ground state's band edges weren't searched for again with spin–orbit coupling, so its gap with that may be too wide."]}, "run_times": {"this_property": ["HSE06 single point with band energies, 2 runs (28 atoms, 15 k-points, bands at 5 k-points, spin-polarised): 27 to 33 min each on 32 vCPUs (Intel Xeon).", "PBEsol+U single point, 2 runs (28 atoms, 4 k-points, spin-polarised): 40 s to 12 min each on 4 vCPUs (Intel Xeon).", "PBEsol+U search for the lowest filling of the orbitals (28 atoms, 4 k-points, spin-polarised, light settings): 11 min on 4 vCPUs (Intel Xeon).", "r²SCAN+rVV10 single point with independent-particle optics, 2 runs (28 atoms, 64 k-points, spin-polarised): 6.4 min (1 k-point for the optics, 110 empty bands) and 85 min (195 empty bands, k·p interpolation between the k-points) on 16 vCPUs (Intel Xeon).", "Together these used 57 vCPU-hours."]}}